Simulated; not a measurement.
{"formula": "LaCrO3", "space_group": "R-3c", "property": "effective masses", "method": {"name": "r²SCAN+U without spin–orbit coupling or phonons, as the bare bands' conductivity masses, averaged over each edge's carriers at 300 K", "program": "The DFT code and BoltzTraP2 26.3.1"}, "notes": ["A carrier's mass is the harmonic mean over directions.", "The distance to the next band is the least at one k-point, among the states within 0.1 eV of the edge.", "The moments are held in their order, which a real crystal may have lost at 300 K. Another order, even of nearly the same energy, can halve or double a heavy mass.", "These masses can depend strongly on the U, and with the same U two codes differed by a quarter in one of our tests. Real carriers in such a crystal may hop as small polarons, which are left out.", "Coordinates of k are in the reciprocal axes of the conventional cell.", "The remaining notes are on the crystal's structure and ground state.", "In our tests on oxides, the gap in r²SCAN with a U missed measured ones by 0.5 eV on average, and was about as often too wide as too narrow.", "r²SCAN+U can choose the wrong magnetic order, or give one to a crystal that really has none."], "caution": "Some of these results are doubtful; see the notes after them.", "values": {"electron_mass_mₑ": 1.0, "electron_masses_by_direction_mₑ": {"in the ab plane": 0.96, "along c": 1.1}, "electron_density_of_states_mass_mₑ": 6.4, "effective_density_of_conduction_states_at_300_K_per_cm3": 4.1e+20, "conduction_bottom_at": "near k = (0, 0.31, 0.61)", "distance_to_the_next_conduction_band_of_its_spin_eV": 0.0, "hole_mass_mₑ": 4.3, "hole_masses_by_direction_mₑ": {"in the ab plane": 4.7, "along c": 3.7}, "hole_density_of_states_mass_mₑ": 8.8, "effective_density_of_valence_states_at_300_K_per_cm3": 6.6e+20, "valence_top_at": "zone-boundary point k = (0, 0.5, 1)", "distance_to_the_next_valence_band_of_its_spin_eV": 0.04}, "structure": {"cell": {"a": 5.534, "c": 13.298}, "sites": [["La", "6a", 0, 0, 0.25], ["Cr", "6b", 0, 0, 0], ["O", "18e", 0.438, 0, 0.25]], "relaxed_in": "r²SCAN+U (U = 1 eV on Cr)", "starting_structure": "a calculated one from the Materials Project"}, "ground_state": {"method": "r²SCAN+U", "program": "dft", "energy_above_hull_meV_per_atom": 0, "magnetic_order": "antiferromagnetic"}, "notes_on_the_results": {"notes": ["The conduction band comes within 0.02 eV of its bottom at the zone-boundary point k = (0, 0.5, 1) too."], "on_the_method": {"known_error": "We have no test on magnets or on bands as narrow as its holes', whose masses depend strongly on the functional and the U, and whose real carriers often hop as small polarons."}}, "run_times": {"this_property": ["r²SCAN+U single point with band energies, 5 runs (10 atoms, 7×7×7 k-mesh, spin-polarised): from 7 s (bands at 78 k-points) to 19 s (bands at 320 k-points) on 16 vCPUs (AMD EPYC), summing to 73 s.", "r²SCAN+U single point with band energies (10 atoms, 7×7×7 k-mesh, bands at 1 k-point, spin-polarised): 17 s on 4 vCPUs (AMD EPYC).", "BoltzTraP2, band interpolation and Boltzmann transport (10 atoms, 10 bands, 588 irreducible k-points): 9 s on 4 vCPUs (AMD EPYC).", "Together these used 21 vCPU-minutes."]}}